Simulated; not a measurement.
{"fragment": "CH2CCHNCH", "formula": "C4H4N", "face": "θ-CuAl₂(101)", "about": "Part of a network of reactions for the thermal atomic layer deposition of CuAl2 on itself. The slab was cut from the crystal at rev-vdW-DF2's lattice (a = 6.044, c = 4.870 Å), and is 6.3 Å thick, with its lowest 42% of atoms held and Al and Cu outermost. In rev-vdW-DF2 its surface energy is 20% above that of the lowest face that was tried, (001), at chemical potentials midway between those of the film's equilibria with its two neighbouring solids. In rev-vdW-DF2's tests of this slab with Cl, CO and an adatom, a finer k-mesh than the energies' moved an energy of adsorption by up to 0.03 eV (2.5%), a wider cell (where the site was the same) by 0.01 eV (1.1%), and more held layers by 0.11 eV (10.4%), where the percentages are of those energies' mean size. By rev-vdW-DF2's static energies this ending would take up more Al even at the film's Al-poor limit, so a lone fragment here binds to a face that would probably be partly covered. The film is taken to be this form of the crystal, though it may grow in another, or be amorphous.", "method": "Plane-wave PAW DFT. rev-vdW-DF2 made the structures and vibrations, from starts that learned potentials proposed, and r²SCAN+rVV10, optB88-vdW and RPBE are single points on those structures. optB88-vdW is close kin to rev-vdW-DF2, so their agreement shows little, and RPBE has no dispersion, so it binds large fragments too weakly. A star marks what is adsorbed. Each fragment is alone in its cell on a clean face, where a film that grows is crowded and rough. Energies are electronic, with no zero-point energy unless they say so. The slab is Al48Cu24, with its lowest 30 atoms held, in a cell of 1.41 nm² by 22.5 Å, with a dipole correction. Its k-mesh is 2×2 shifted for structures and 3×3 shifted for energies, which are extrapolated from a Gaussian smearing of 0.2 eV. Each energy had a search for lower electronic states. rev-vdW-DF2's also tested for a magnet, and the other methods have spin only where it found one. Free molecules and solids were relaxed in rev-vdW-DF2 too, in cells and meshes of their own, and each method has one cutoff for them and the slab. Atoms count as bonded within 1.22 times the sum of their covalent radii plus 0.1 Å, and hollows of different stacking aren't told apart. Wavenumbers are with the slab held still, so by the reduced mass the stretch of a bond to one of its atoms is too low, by up to about half where that atom is much the lighter.", "search": "The learned potential PET-MAD relaxed 112 starts, which were made by docking it at random sites. It then tried 96 changes to the lowest. Another learned potential relaxed 144 more starts. DFT relaxed 5 of the proposed structures.", "known_errors": ["Against 9 binding energies of H, O and small molecules on Ru, Rh and Ir, derived from measurements, the mean absolute error was 0.33 eV (29% of the mean size) in rev-vdW-DF2, 0.49 (43%) in r²SCAN+rVV10, 0.33 (29%) in optB88-vdW and 0.29 (25%) in RPBE. In rev-vdW-DF2, all of them were too strong. RPBE's error is mostly that of NH₃ and two alkanes, which it binds too weakly or not at all. In rev-vdW-DF2, 7 differences between them of over 0.2 eV (0.61 on average) were 25% off, and 100% had the right sign. So rev-vdW-DF2 missed our pass mark (0.2 eV and 25%, with differences under 50% off and 85% right in sign). Trends between faces are barely tested. No measured case had a halogen, a precursor or a large ligand, or was on Mo or a compound.", "A random 75 early fragments were searched again, about three times as hard and from another seed. In rev-vdW-DF2 that found a state over 0.1 eV lower (3% of a mean formation energy) in 6 of them, by at most 0.8 eV. The larger ones among them had had about 50 to 65 starts on PET-MAD, where later ones have 112."], "first_starts_that_became_something_else_on_PET-MAD": {"cyclo[CCH2CHNCH]*": 1, "CH2CCNCH* + H*": 1}, "formation_energy_eV": {"reaction": "4 CH4(g) + NH3(g) → CH2CCHNCH* + 7.5 H2(g)", "rev-vdW-DF2": 5.57, "r²SCAN+rVV10": 6.06, "optB88-vdW": 5.48, "RPBE": 7.12, "range": "1.64 eV, 27% of their mean size (0.58 eV without RPBE)", "signs": "agree"}, "in_rev-vdW-DF2": {"bonded": "C to 1 Al and 1 Cu (×2); N to 1 Al; C to 1 Cu", "bonds_to_the_slab_Å": {"C1–Al(s)": [2.01], "C1–Cu(s)": [2.03], "N3–Al(s)": [1.94], "C6–Al(s)": [2.03], "C6–Cu(s)": [2.16], "C7–Cu(s)": [2.26]}, "own_bonds_Å": {"C1–H2": 1.1, "C1–N3": 1.41, "N3–C4": 1.31, "C4–H5": 1.1, "C4–C6": 1.46, "C6–C7": 1.39, "C7–H8": 1.09, "C7–H9": 1.1}, "bader_charge_e": -2.0, "bader_charges_e": {"C1": -0.45, "H2": 0.03, "N3": -1.44, "C4": 0.54, "H5": 0.05, "C6": -0.68, "C7": -0.11, "H8": 0.03, "H9": 0.04}, "work_function_eV": {"clean": 4.6, "with_it": 4.16}, "d_band_centre_of_the_bonded_atoms_when_clean_eV": -3.3, "largest_move_of_a_slab_atom_Å": 0.37, "poses_and_their_eV_above_it_on_the_structures_mesh": [["C to 1 Al and 1 Cu (×2); N to 1 Al; C to 1 Cu", 0.0], ["C to 1 Al and 1 Cu (×2); N to 1 Al; C to 1 Cu", 0.09], ["C to 1 Al and 1 Cu (×2); N to 1 Al; C to 1 Al", 0.14], ["C to 2 Al and 1 Cu; N to 2 Al; C to 1 Cu (×2); C to 1 Al and 1 Cu", 0.33]], "structure_Å": "C1 0.00 0.00 1.21; H2 0.20 0.35 2.24; N3 -1.24 -0.65 1.02; C4 -2.24 -0.81 1.85; H5 -2.14 -0.48 2.90; C6 -3.53 -1.30 1.38; C7 -4.15 -2.43 1.89; H8 -5.21 -2.63 1.73; H9 -3.65 -3.05 2.65; Cu(s) -0.11 1.38 -0.27; Al(s) 1.43 -0.70 -0.02; Al(s) -1.31 -1.27 -0.81; Cu(s) -3.38 -2.77 -0.20; Al(s) -4.50 -0.23 -0.05"}, "run_times": ["a search for a fragment's poses with the learned potential PET-MAD (81 atoms): 964 s on 16 vCPUs (Intel Xeon).", "relaxations with a learned potential, and not DFT (81 atoms): 35 s on one shared H100.", "rev-vdW-DF2 relaxation of a slab, 6 runs (72 to 81 atoms): 53 to 426 s each on 16 vCPUs (AMD EPYC, Intel Xeon).", "rev-vdW-DF2 single point on a slab, with a search for lower electronic states, 3 runs (72 to 81 atoms): 18 to 276 s each on 16 vCPUs (AMD EPYC, Intel Xeon).", "r²SCAN+rVV10 single point on a slab, with a search for lower electronic states, 2 runs (72 to 81 atoms): 152 to 170 s each on 16 vCPUs (Intel Xeon).", "optB88-vdW single point on a slab, with a search for lower electronic states, 2 runs (72 to 81 atoms): 28 to 88 s each on 16 vCPUs (AMD EPYC, Intel Xeon).", "RPBE single point on a slab, with a search for lower electronic states, 2 runs (72 to 81 atoms): 21 to 59 s each on 16 vCPUs (AMD EPYC, Intel Xeon).", "rev-vdW-DF2 force constants of an adsorbate by finite differences in the DFT code, 2 runs (81 atoms): 342 to 1,103 s each on 16 vCPUs (AMD EPYC, Intel Xeon)."]}